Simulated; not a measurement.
{"title": "A matched pair for the selective deposition of Ru: Ru(PhEt)(Et-chd), with no inhibitor, on oxidised Ru and on SiO₂", "precursor": "Ru(PhEt)(Et-chd) [(1-ethyl-1,4-cyclohexadiene)(ethylbenzene)ruthenium]", "co-reactant": "H₂ [hydrogen]", "series": ["Selective deposition: Ru(PhEt)(Et-chd) [(1-ethyl-1,4-cyclohexadiene)(ethylbenzene)ruthenium], with no inhibitor, on two surfaces. The first is each member in turn, and the second is amorphous SiO₂ with 4.1 OH per nm²", "Selective deposition: each precursor, with no inhibitor, on two surfaces. The first is a disordered RuO₂ layer on Ru(0001), with 3.8 OH per nm² (a model of ruthenium's native oxide), and the second is amorphous SiO₂ with 4.1 OH per nm²"], "method": "Plane-wave PAW DFT, on periodic slabs. Learned potentials quenched any glass and proposed the poses and paths, and r²SCAN+rVV10 refined the lowest, so it gives the structures, bond lengths and charges. The other functionals' energies are single points on those structures, with hybrids only where the slab has a gap. A lower pose or path may exist, and only a few sorts of first reaction were searched.", "known_errors": "Such calculations failed our test of whether they predict a measured selectivity. A kinetic rule, which we fixed beforehand, turned their energies into a call of growth on one surface, on the other, or with no selectivity. It was right for 22 of 50 published cases (44%), where always saying “no selectivity” is right for 25. Of the 25 selective cases it got 6 and had 3 backwards, and it called 9 of the other 25 selective. Where all the functionals agreed it was right for 19 of 38. On 24 further cases it got 11, as does that same guess. This tests the slabs, the energies and that rule together, and says nothing of any one energy's accuracy. The simpler comparisons of rates that are given here weren't tested themselves, and neither they nor the methods' agreement should be read as a forecast of whether or where a film grows. Each surface is one small, ideal patch, which is taken to stay as it is. A rate is that of the most reactive site that was found, however scarce, so a face with few such sites can seem as reactive as one with many. Steps, grain boundaries, dirt, later reactions, the precursor's decomposition in the gas and the growth of nuclei are left out, so a ratio of first steps' rates isn't a film's selectivity. This method's transition states missed our check against measurements: r²SCAN+rVV10 put 18 of 19, mostly of small molecules on silicon and metals, lower against the gas than experiments do, and was off by 0.38 eV on average (76% of their mean size, or 3.7 decades in a rate at 250 °C), and rev-vdW-DF2 by 0.30 eV (59%). A second check judged r²SCAN+rVV10's mean errors by pass marks that we fixed beforehand. Its measurements are mostly of small molecules, and its desorptions mostly of weakly bound ones, near 200 K. The 55 free-energy barriers to desorption from metals were 22% off, mostly too high, which passes, but is no better than guessing one value for all (rev-vdW-DF2 was 30% off, mostly too low, and misses). Without Au and Ag r²SCAN+rVV10's error is 32%, which would miss. The 31 on bare oxides and graphite were 18% off, which passes (rev-vdW-DF2 was 29% off, and misses). The 20 prefactors of desorption were 1.5 decades off, mostly too high, which only just passes, but is no better than guessing one value for all. The 16 free-energy barriers to a first reaction on metals were 26% off, mostly too low, which misses (rev-vdW-DF2 was 26% off, mostly too low, and misses). The 14 free-energy barriers to a layer's decomposition on metals were 51% off, mostly too high, which misses, and is no better than guessing one value for all (rev-vdW-DF2 was 50% off, and misses). The worst was four times too high, in a perfect layer that left its fragments no free site, and 3 more layers gave no value. The 10 chances that a precursor reacts at a collision were 4.2 decades off, too high in 8, which misses, and is no better than guessing one value for all (rev-vdW-DF2 was 4.0 decades off, too high in 8, and misses). About half of those references are our estimates from the dose that saturates a face, whereas the calculation is for its best site. The 12 chances that H₂ or CH₄ reacts at a collision with a metal were 1.6 decades off, too high in 12, which passes (rev-vdW-DF2 was 1.0 decades off, too high in 10, and passes). The 43 full layers' densities were 27% off, which misses. On metals the outcome was right for 42 of 43 molecules that react on heating, and 18 of 27 that leave whole, which misses. Another 5 of its slowest cases hadn't ended. No rate was checked for a precursor of Mo, Ru or Hf, on a native oxide, or for any precursor on a layer. The SiO₂ slab isn't in its lowest form. The values here count from the slab as it was prepared, unless they say otherwise.", "definitions": "Energies are electronic ones, in eV, with no zero-point term. A binding energy, a top and a reaction energy count from the surface and the molecule apart, and are negative where they lie lower. A reaction's top is its highest saddle, or what stands in for one, and its products may lie higher still. Its barrier is that top above the whole molecule's bound state, as it's given. No barrier was searched between that state and the gas or a path's start, so the desorption barrier is taken as the binding's size. A reaction's values are those of the site where its path was followed, and its product may lie lower at another. A table of the fastest reaction's rates takes each method's own fastest at each temperature. A star marks what is bound to the surface, and ·H a molecule or ligand that has taken up a hydrogen.", "rates": {"about": "Rates are by transition-state theory, from each named method's energies on r²SCAN+rVV10's structures, with a value for each temperature. The spread is the range of the methods' logarithms. rev-vdW-DF2 and optB88-vdW are close kin, so their agreement shows little. Gases are ideal, with their translation, rigid rotation, symmetry number and spin. Calculated vibrations are r²SCAN+rVV10's harmonic ones, of the whole molecule and of the surface's light atoms that it engages. A small imaginary one counts as real, and any under 50 cm⁻¹ is raised to that. Estimated vibrations come from a rule of ours, which turns a gas's rigid motions into soft vibrations and is fitted to calculated ones, so their prefactors are only typical ones. On 919 calculated states, most of them outside that fit, it misses the free energy's thermal part by 12% on average (about 13-fold in a rate at 280 °C), and by far more with bulky ligands, so it's shifted to match a like calculated state where there is one. Where H₂ meets a precursor's fragment, the estimate for a top or an added product is instead the median of the like calculated ones, which misses those by 7% on average. Every site is taken to cover 0.2 nm², to match the calculated one, to ignore its neighbours and to trap each molecule that strikes it while it's empty. Desorption follows from that by detailed balance. “At once” marks a constant over kT/h, about 10¹³ s⁻¹, where this theory fails and no spread is given. A reaction's rate is how fast an unreacted site is converted for good, if that were its only reaction. A product can fall back until its by-product leaves, or until a further step uses it up, which is assumed to take a second. Only the time that a site spends unreacted is counted, so a rate can exceed that step's. The rate includes the wait for a molecule, so it can't exceed the collisions, and methods that all reach that limit may still differ on the barrier. Tunnelling, other conformers and a weakly bound molecule's free gliding are left out, so the spread isn't the whole error. These are single steps on an ideal face, and not rates of growth.", "celsius": [150, 250, 350], "pressures_Pa": {"precursor": 10, "co-reactant": 100}}, "surfaces": {"oxidised Ru": {"is": "a disordered RuO₂ layer on Ru(0001), with 3.8 OH per nm² (a model of ruthenium's native oxide)", "note": "This is one patch of 1.6 nm², whose sites differ from each other and from other patches', and it has many forms of much the same energy. Its thickness and oxygen content were set, and not calculated. In r²SCAN+rVV10 some of its Ru have weak moments, which weren't checked against a measurement.", "work_function_eV": {"r²SCAN+rVV10": 5.54}}, "SiO₂": {"is": "amorphous SiO₂ with 4.1 OH per nm²", "note": "This is one patch of 1.5 nm² of one glass, whose sites differ from each other and from other patches'. It has strained small rings, and hollows about 5 Å deep.", "its_form_here": "These are the values of another form of the surface, 0.02 eV below the prepared one in r²SCAN+rVV10, to which it relaxed once a molecule was taken off.", "slab's_band_edges_from_the_vacuum_eV": {"r²SCAN+rVV10": {"highest_filled": -7.92, "lowest_empty": -1.73}, "HSE06-D3(BJ)": {"highest_filled": -8.86, "lowest_empty": -1.54}}}}, "precursor_on_the_clean_surfaces": {"oxidised Ru": {"cell": "1.57 nm², 132 atoms before the gas, 1×1 k-points and 540 eV", "doubts": ["Some of these results are doubtful; see the notes after them."], "whole_molecule": {"shortest_distances_Å": {"its Ru to the face's O": 2.12}, "its_most_stretched_bond": "Ru–C, by 10%", "bader_charge_of_the_bound_molecule_e": 1.48, "binding_energy_eV": {"r²SCAN+rVV10": -2.04, "rev-vdW-DF2": -1.58, "optB88-vdW": -2.09, "spread": "0.51 eV (25%)"}, "vibrations": "calculated", "desorption": {"log10_prefactor_per_second_at_250_C": 18.8, "log10_rate_constant_per_second": {"r²SCAN+rVV10": [-3.5, 0.8, 3.7], "rev-vdW-DF2": [2.0, 5.2, 7.4], "optB88-vdW": [-4.0, 0.3, 3.3], "spread": [6.0, 4.9, 4.1]}}}, "fastest_reaction_by_r²SCAN+rVV10_at_250_C": {"equation": "Ru(PhEt)(Et-chd) → Ru(PhEt)* + Et-chd*", "doubts": ["Some of these results are doubtful; see the notes after them."], "sort": "scission of its Ru–Et-chd bond", "lengths_at_its_top_Å": {"Ru–C, parting": 2.53}, "bader_charge_of_the_gas's_atoms_at_its_end_e": 1.31, "barrier_eV": {"r²SCAN+rVV10": 0.57, "rev-vdW-DF2": 0.69, "optB88-vdW": 0.66, "spread": "0.12 eV (21%)"}, "top_eV": {"r²SCAN+rVV10": -1.47, "rev-vdW-DF2": -0.89, "optB88-vdW": -1.43, "spread": "0.58 eV (39%)"}, "reaction_energy_eV": {"r²SCAN+rVV10": -3.33, "rev-vdW-DF2": -2.63, "optB88-vdW": -3.22, "spread": "0.70 eV (21%)"}, "vibrations": "calculated", "log10_prefactor_per_second_at_250_C": 11.6, "notes_on_the_results": {"doubts": ["Its reaction energy is that of a lower form of the product, to which no way was calculated."]}}, "log10_rate_of_the_fastest_reaction_per_site_per_second": {"r²SCAN+rVV10": [4.0, 4.1, 4.1], "rev-vdW-DF2": [3.2, 3.6, 2.6], "optB88-vdW": [3.5, 4.1, 4.1], "spread": [0.8, 0.5, 1.5]}, "other_reactions": [{"equation": "Ru(PhEt)(Et-chd) → Ru(PhEt)* + Et-chd", "doubts": ["Some of these results are doubtful; see the notes after them."], "r²SCAN+rVV10": {"top_eV": -1.47}, "notes_on_the_results": {"doubts": ["Another proposed path, which might be lower, came to nothing in DFT."]}}, {"equation": "Ru(PhEt)(Et-chd) → Ru(Et-chd)* + PhEt*", "doubts": ["Some of these results are doubtful; see the notes after them."], "r²SCAN+rVV10": {"top_eV": -1.32, "reaction_energy_eV": -2.11}, "notes_on_the_results": {"doubts": ["At 250 °C its product mostly falls back.", "Its saddle is very loose, or another motion's.", "Its reaction energy is that of a lower form of the product, to which no way was calculated."]}}], "notes_on_the_results": {"doubts": ["The face has rearranged under the bound molecule, in that 2 of its Ru–O bonds parted. The binding includes that, and no barrier to it was searched for.", "The lowest pose, at -2.21 eV in r²SCAN+rVV10, has one of the molecule's own bonds open. It isn't taken as the bound molecule, as a reaction's path opens such a bond on its way. That can be easy, and a molecule that settles in that pose is held more firmly, and may face higher barriers, than is given."]}}}, "co_reactant_on_the_clean_surface": {"oxidised Ru": {"cell": "1.57 nm², 132 atoms before the gas, 1×1 k-points and 540 eV", "whole_molecule": {"shortest_distances_Å": {"its H to the face's Ru": 1.98}, "its_most_stretched_bond": "H–H, by 6%", "bader_charge_of_the_bound_molecule_e": 0.08, "binding_energy_eV": {"r²SCAN+rVV10": -0.27, "rev-vdW-DF2": -0.15, "optB88-vdW": -0.15, "spread": "0.12 eV (44%)"}, "vibrations": "calculated", "desorption": {"log10_rate_constant_per_second": {"r²SCAN+rVV10": ["at once", "at once", "at once"], "rev-vdW-DF2": ["at once", "at once", "at once"], "optB88-vdW": ["at once", "at once", "at once"]}}}, "fastest_reaction_by_r²SCAN+rVV10_at_250_C": {"equation": "OH* + H₂ → H* + H₂O", "sort": "condensation of its H–H with the face's O–H group", "lengths_at_its_top_Å": {"H–H, parting": 0.86, "H–O, forming": 1.56, "Ru–H, forming": 1.87}, "barrier_eV": {"r²SCAN+rVV10": 0.54, "rev-vdW-DF2": 0.55, "optB88-vdW": 0.61, "spread": "0.07 eV (13%)"}, "top_eV": {"r²SCAN+rVV10": 0.27, "rev-vdW-DF2": 0.4, "optB88-vdW": 0.46, "spread": "0.19 eV (70%)"}, "reaction_energy_with_the_by_product_in_the_gas_eV": {"r²SCAN+rVV10": 0.39, "rev-vdW-DF2": 0.43, "optB88-vdW": 0.5, "spread": "0.11 eV (28%)"}, "desorption_barrier_of_the_by_product_eV": {"r²SCAN+rVV10": 1.27, "rev-vdW-DF2": 1.13, "optB88-vdW": 1.16, "spread": "0.14 eV (11%)"}, "vibrations": "calculated", "log10_prefactor_per_second_at_250_C": 12.2}, "log10_rate_of_the_fastest_reaction_per_site_per_second": {"r²SCAN+rVV10": [-0.8, 0.0, 0.5], "rev-vdW-DF2": [-2.4, -1.3, -0.6], "optB88-vdW": [-3.0, -1.8, -1.0], "spread": [2.2, 1.8, 1.5]}, "other_reactions": [{"equation": "H₂ → H* + H*", "r²SCAN+rVV10": {"top_eV": -0.2, "reaction_energy_eV": -0.72}, "notes_on_the_results": {"doubts": ["At 250 °C its product mostly falls back."]}}]}}, "co_reactant_on_what_the_precursor_leaves_at_250_C": {"SiO₂": {"the_fragment": "It's the product of O–H* + Ru(PhEt)(Et-chd) → O–Ru(PhEt)(Et-chd·H)*. The fragment is taken as given. By r²SCAN+rVV10 at 250 °C and 10 Pa it forms at 10^3.9 s⁻¹ for each site, and falls back at 10^7.6 s⁻¹. That first reaction has doubts of its own. ·H₂ marks a ligand that has taken up two hydrogens. An atom that is called the face's may be the fragment's.", "cell": "1.45 nm², 140 atoms before the gas, 1×1 k-points and 540 eV", "whole_molecule": {"shortest_distances_Å": {"its H to the face's O": 2.64}, "bader_charge_of_the_bound_molecule_e": 0.0, "binding_energy_eV": {"r²SCAN+rVV10": -0.07, "rev-vdW-DF2": -0.08, "optB88-vdW": -0.11, "HSE06-D3(BJ)": -0.09, "ωB97M-V": -0.09, "spread": "0.04 eV"}, "vibrations": "calculated", "desorption": {"log10_rate_constant_per_second": {"r²SCAN+rVV10": ["at once", "at once", "at once"], "rev-vdW-DF2": ["at once", "at once", "at once"], "optB88-vdW": [12.9, 12.9, 13.0], "HSE06-D3(BJ)": ["at once", "at once", 13.1], "ωB97M-V": ["at once", "at once", 13.1]}}}, "fastest_reaction_by_r²SCAN+rVV10_at_250_C": {"equation": "Ru(PhEt)(Et-chd·H)* + H₂ → RuH(PhEt)(Et-chd·H)* + H*, with that H on an atom that held the fragment, and then RuC₁₆H₂₄ leaves to the gas", "doubts": ["Some of these results are doubtful; see the notes after them."], "sort": "scission of its H–H bond across the fragment's bond to the face", "lengths_at_its_top_Å": {"H–H, parting": 0.75, "H–O, forming": 2.53, "Ru–H, forming": 3.1}, "barrier_eV": {"r²SCAN+rVV10": 0.83, "rev-vdW-DF2": 0.83, "optB88-vdW": 0.8, "HSE06-D3(BJ)": 0.71, "ωB97M-V": 0.74, "spread": "0.12 eV (14%)"}, "reaction_energy_with_the_by_product_in_the_gas_eV": {"r²SCAN+rVV10": 1.11, "rev-vdW-DF2": 1.04, "optB88-vdW": 1.51, "HSE06-D3(BJ)": 1.09, "ωB97M-V": 1.23, "spread": "0.47 eV (42%)"}, "desorption_barrier_of_the_by_product_eV": {"r²SCAN+rVV10": 1.49, "rev-vdW-DF2": 1.35, "optB88-vdW": 1.76, "HSE06-D3(BJ)": 1.61, "ωB97M-V": 1.59, "spread": "0.41 eV (28%)"}, "vibrations": "calculated and estimated", "log10_prefactor_per_second_at_250_C": 12.2, "notes_on_the_results": {"doubts": ["Its saddle is very loose, or another motion's.", "Its by-product was taken away and the rest relaxed. A short scan of any bond that held it met nothing harder than the reaction itself, but no saddle was searched for, so the rate is an upper limit.", "A path with a saddle 0.68 eV lower was passed over, for its poorer product or its other stages."]}}, "log10_rate_of_the_fastest_reaction_per_site_per_second": {"r²SCAN+rVV10": [-4.1, -2.4, -1.2], "rev-vdW-DF2": [-4.1, -2.4, -1.2], "optB88-vdW": [-3.3, -1.9], "HSE06-D3(BJ)": [-1.9, -0.7, 0.1], "ωB97M-V": [-3.2, -1.7, -0.4]}, "other_reactions": [{"equation": "Ru(PhEt)(Et-chd·H)* + H₂ → RuH(PhEt)* + Et-chd·H₂", "r²SCAN+rVV10": {"reaction_energy_with_the_by_product_in_the_gas_eV": 0.34}, "notes_on_the_results": {"doubts": ["A path with a saddle 0.34 eV lower was passed over, for its poorer product or its other stages."]}}, {"equation": "Ru(PhEt)(Et-chd·H)* + H₂ → Ru(Et-chd·H)(H₂)* + PhEt", "doubts": ["Some of these results are doubtful; see the notes after them."], "r²SCAN+rVV10": {"reaction_energy_with_the_by_product_in_the_gas_eV": 1.36}, "notes_on_the_results": {"doubts": ["Its top is a constrained structure, and no saddle."]}}]}}, "comparison": {"about": "These are calculated steps on ideal slabs, and no forecast of whether or where a film grows, even where the methods agree. A rule that we built on such steps called 22 of 50 published cases of selective deposition rightly (44%), where always saying “no selectivity” gets 25. What follows comes from the same states as the rates above. The precursor's uptake is how often an empty site gains it for at least a second. Where the bound molecule stays that long, every collision is assumed to count, less any that a calculated saddle before that state turns back. Otherwise it's the collisions times the chance of its likeliest reaction that leaves its central atom there. It has a range where a product can fall back or carry that atom off, or where the whole molecule, if it ignored its neighbours, would fill most sites but leaves within a second, as the further step that uses that state up takes a second or no time. Where r²SCAN+rVV10 has a by-product leave within that second, its calculated exit is the further step, and gives no range.", "log10_of_the_precursor's_uptake_on_oxidised Ru_over_that_on_SiO₂": {"r²SCAN+rVV10": ["0.0 to 4.4", "0.2 to 7.4", "0.9 to 8.5"], "rev-vdW-DF2": ["0.4 to 6.5", "0.9 to 8.7", "0.7 to 8.9"], "optB88-vdW": [0.9, "0.0 to 4.6", "0.0 to 5.8"], "spread": [5.6, 4.1, 3.1]}, "at_250_C": "By r²SCAN+rVV10, on oxidised Ru the precursor is taken up by reacting (Ru(PhEt)(Et-chd) → Ru(PhEt)* + Et-chd*), at about 10^4 s⁻¹. On SiO₂ the precursor is taken up by reacting (O–H* + Ru(PhEt)(Et-chd) → O–Ru(PhEt)(Et-chd·H)*), at very roughly 10^-3 s⁻¹, or at very roughly 10^4 s⁻¹ if that product, which can fall back, is used up at once. On SiO₂ the top is approximate, so the rate is rough. On SiO₂ part of that reaction's way has no calculated top, so the rate may be too high. On SiO₂ that reaction may have an easier way than the one that is given, so the rate may be too low. Its calculated uptake is left undecided between the two by all 3 methods."}, "run_times": {"about": "Measured hours of all the calculations that this pair draws on, most of which other records share. A card is a GPU.", "programs": ["dft", "dft", "PET-MAD-S 1.6.0", "PET-OMat-S 1.0.0", "dft-python", "simple-dftd3 1.7"], "r²SCAN+rVV10": {"core_hours": 6513.52, "card_hours": 1.47}, "rev-vdW-DF2": {"core_hours": 268.66}, "optB88-vdW": {"core_hours": 241.82}, "HSE06-D3(BJ)": {"core_hours": 30.07, "card_hours": 0.14}, "ωB97M-V": {"core_hours": 180.86, "card_hours": 0.37}, "searches, and other runs": {"core_hours": 2063.08, "card_hours": 0.28}}}